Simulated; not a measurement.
{"formula": "Sr6ScGa(BO3)6", "space_group": "R-3", "property": "orbital make-up of the electronic states", "method": {"name": "r²SCAN, with Löwdin's projections of the states", "program": "our DFT code", "known_error": "In our tests on 61 crystals, our DFT code and VASP agreed within 0.05 eV on a centre and 1 point on a share nine times in ten, but another choice of orbitals often changes a share by 10 to 60% of itself, and typically moves a centre by 0.1 eV, or by 0.3 for an early metal's d and 0.7 for a metal's p."}, "notes": ["Our DFT code projects the states on free atoms' orbitals, made orthogonal by Löwdin's method, and our own script averages over energy, so counts and shares are approximate.", "A shell's centre is the mean energy of the middle 80% of its filled states, over all its element's atoms, and its marks are the means around their 10% and 90% points. Its count includes its share of the bonds, so a formally empty shell has one too.", "What a shell has below the lowest energy that is counted, as in the 2s bands of N, O and F, is left out, so its count can be short.", "Energies are from the valence-band top, and states are counted down to −12 eV, or −17 for Ga 4s. A shell may have gaps between its marks, so its centre is a mean and needn't be a level. Weight in a distant band can pull a mark far out, and the centre too.", "The shares of the highest filled and the lowest empty state are means over any states that are degenerate with them. Those within 0.3 eV can differ, since a flatter band nearby can outweigh that state.", "The rest of the states lies in shells that aren't named, such as most elements' outer s, or in no orbital, as between the atoms. Most metals' empty p shells aren't projected on, so their neighbours' counts and shares take in part of that weight.", "The empty d shell of Sr is projected on for the shares, and not for the counts.", "The d shells of Sr and Sc are wide enough to take in part of the neighbours' states, so their weight in the filled states can be too high.", "The remaining notes are on the crystal's structure and ground state.", "The gap in r²SCAN is typically 20 to 30% too narrow, by our tests."], "structure": {"cell": {"a": 12.069, "c": 9.051}, "sites": [["Sr", "18f", 0.0404, 0.4721, 0.3053], ["Sc", "3a", 0, 0, 0], ["Ga", "3b", 0, 0, 0.5], ["B", "18f", 0.0559, 0.1883, 0.2367], ["O", "18f", 0.0091, 0.264, 0.188], ["O", "18f", 0.0292, 0.8766, 0.1428], ["O", "18f", 0.0463, 0.157, 0.3853]], "relaxed_in": "r²SCAN", "starting_structure": "a calculated one from the Materials Cloud three-dimensional crystals database, as copied in the data set Massive Atomic Diversity"}, "values": {"filled_shells": {"Sc 3d": {"electrons_per_atom": 1.1, "centre_eV": -2.96, "lower_mark_eV": -5.2, "upper_mark_eV": -1.0}, "Ga 4s": {"electrons_per_atom": 0.5, "centre_eV": -6.92, "lower_mark_eV": -7.6, "upper_mark_eV": -2.6}, "Ga 4p": {"electrons_per_atom": 0.8, "centre_eV": -4.79, "lower_mark_eV": -6.3, "upper_mark_eV": -1.7}, "B 2p": {"electrons_per_atom": 1.0, "centre_eV": -4.06, "lower_mark_eV": -5.0, "upper_mark_eV": -2.9}, "O 2p": {"electrons_per_atom": 5.0, "centre_eV": -2.34, "lower_mark_eV": -5.1, "upper_mark_eV": -0.4}}, "shares_within_0.3_eV_of_the_valence_band_top_percent": {"O 2p": 95, "Sr 4d": 3, "the rest": 2}, "shares_within_0.3_eV_of_the_conduction_band_bottom_percent": {"Sc 3d": 88, "O 2p": 8, "Sr 4d": 2, "B 2p": 1, "the rest": 2}, "shares_of_the_highest_filled_state_percent": {"O 2p": 96, "Sr 4d": 2, "the rest": 2}, "shares_of_the_lowest_empty_state_percent": {"Sc 3d": 87, "O 2p": 6, "Sr 4d": 3, "B 2p": 1, "the rest": 2}}, "ground_state": {"method": "r²SCAN", "program": "our DFT code", "energy_above_hull_meV_per_atom": 0, "magnetic_order": "none"}, "run_times": {"this_property": ["Our DFT code, r²SCAN single point with density of states, 2 runs (32 atoms, 4×4×4 k-mesh, 8×8×8 k-mesh for the density of states): 47 to 85 s each on 16 vCPUs (AMD EPYC).", "Of these, the runs added for the analysis of the shells (methods run: r²SCAN) used 23 vCPU-minutes.", "Of these, the runs added for the analysis of the band edges (methods run: r²SCAN) used 13 vCPU-minutes.", "A calculation may also rest on runs that weren't added for it."]}}